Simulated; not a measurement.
{"formula": "LiAg5F8", "space_group": "C2", "property": "magnetic ground state among collinear orders", "method": {"name": "r²SCAN", "program": "dft", "known_error": "On insulators without a U in our tests, it told rightly whether a magnet has a net moment or is an antiferromagnet in 124 of 135, missed measured ordered moments by 0.4 μB on average, and gave an order to 9 of 22 that really have none. Its competing phases and elements may have used any of our builds. Put on one zero, their energies agreed within 0.13 meV per atom in nine of ten, but about one magnetic run in fifty ended in another state."}, "notes": ["The moments are spins alone, and a site's is that within a sphere whose radius is about 0.4 of its atom's shortest bond.", "A label such as Ag2 counts that element's sites, in the structure's order."], "caution": "Some of these results are doubtful; see the notes after them.", "values": {"magnetic_order": "antiferromagnetic", "kind_of_order_is_decided_in_this_method": true, "net_moment_μB_per_formula_unit": 0.0, "site_moments_μB": {"Ag2": [0.44, -0.44], "F4": [0.1, -0.1], "F3": [0.1, -0.1]}, "list_of_orders": [{"order": "the ground state's order (spins opposed in all of the Ag2–Ag2 pairs at 3.70 Å, all at 3.72 Å and all at 4.99 Å)", "energy_meV_per_magnetic_atom": -10.8}, {"order": "spins opposed in all of the Ag2–Ag2 pairs at 3.70 Å, all at 3.72 Å and none at 4.99 Å", "energy_meV_per_magnetic_atom": -10.5}, {"order": "spins opposed in none of the Ag2–Ag2 pairs at 3.70 Å, all at 3.72 Å and none at 4.99 Å", "energy_meV_per_magnetic_atom": -6.5}, {"order": "spins opposed in half of the Ag2–Ag2 pairs at 3.70 Å, none at 3.72 Å and none at 4.99 Å", "energy_meV_per_magnetic_atom": -5.5}, {"order": "parallel spins", "energy_meV_per_magnetic_atom": 0}]}, "structure": {"cell": {"a": 9.539, "b": 6.957, "c": 6.952, "beta": 126.56}, "sites": [["Li", "2a", 0, 0, 0], ["Ag", "2b", 0, 0.8988, 0.5], ["Ag", "4c", 0.1684, 0.5063, 0.9445], ["Ag", "4c", 0.214, 0.2442, 0.5304], ["F", "4c", 0.0439, 0.8172, 0.8395], ["F", "4c", 0.0933, 0.2065, 0.7848], ["F", "4c", 0.1528, 0.4643, 0.2327], ["F", "4c", 0.2494, 0.0509, 0.2759]], "relaxed_in": "r²SCAN", "starting_structure": "a calculated one from the Alexandria database"}, "ground_state": {"method": "r²SCAN", "program": "dft", "energy_above_hull_meV_per_atom": 33}, "notes_on_the_results": {"notes": ["By their coarse meshes of k-points, the list's energies can be several meV off.", "The crystal's relaxation began in space group I-4 with 14 atoms in the primitive cell, and didn't keep that symmetry.", "Spins are opposed in all of the Ag2–Ag2 pairs at 3.70 Å and in all at 3.72 Å. The spins form alternating (1 1 −1) layers, 2.2 to 2.7 Å apart.", "This is the lowest state found from 28 collinear starts. The list's distances and energies, per magnetic atom, are from rougher runs with fewer k-points, on one structure close to the final one. With the two compared states relaxed and with the full k-points, this state lies 101 meV per magnetic atom below parallel spins. The list leaves out further states, from −3.8 up. The atoms that count as magnetic here are 2/5 of the Ag.", "A start with parallel spins that is relaxed from this order's structure ends 9.2 meV per magnetic atom above it. So the larger difference holds a change of structure, and isn't only a coupling of the spins.", "Parallel spins lie far closer to this order in the list, so they have a lower state than the one that was relaxed. The final difference is then too large for a coupling of the spins.", "Without a U, the gap in r²SCAN of a compound with moments on an open d shell can be several times too narrow."]}}